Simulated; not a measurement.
{"formula": "YRu3Si7", "space_group": "R-3c", "property": "electric field gradients and quadrupole couplings", "method": {"name": "r²SCAN", "program": "dft", "known_error": "In our tests on 74 crystals, 83 quadrupole couplings of various elements lay typically 10% from the measured ones, and within 25% four times in five, though small ones can be far off."}, "notes": ["The gradients are for atoms at rest. Vzz is the tensor's principal value of largest size. A coupling is the size of eQVzz/h, for the isotope's tabulated quadrupole moment Q (Stone, IAEA, INDC(NDS)-0833, 2021). A site's number counts its element's sites in the structure's order."], "caution": "Some of these results are doubtful; see the notes after them.", "structure": {"cell": {"a": 7.611, "c": 19.801}, "sites": [["Y", "6b", 0, 0, 0], ["Ru", "18e", 0.3289, 0, 0.25], ["Si", "6a", 0, 0, 0.25], ["Si", "36f", 0.0073, 0.1983, 0.1387]], "relaxed_in": "r²SCAN", "starting_structure": "a calculated one from the Alexandria database"}, "values": {"sites": {"Y": {"Vzz_1e21_V_per_m2": 4.82, "asymmetry": 0.0}, "Ru": {"Vzz_1e21_V_per_m2": -2.54, "asymmetry": 0.71, "Vzz_axis": "towards a neighbouring Si", "isotope": "101Ru", "quadrupole_coupling_size_MHz": 28.3, "highest_NQR_line_MHz": 7.85}, "Si1": {"Vzz_1e21_V_per_m2": 3.26, "asymmetry": 0.0}, "Si2": {"Vzz_1e21_V_per_m2": 5.0, "asymmetry": 0.4}}}, "ground_state": {"method": "r²SCAN", "program": "dft", "energy_above_hull_meV_per_atom": 107, "magnetic_order": "none"}, "notes_on_the_results": {"notes": ["By Löwdin's projections, Ru's d orbitals hold 7.61 electrons, and dxy + dx²−y² − (dxz + dyz)/2 − dz² is +0.10, with z along the axis of Vzz. These counts move charge from anions to cations, so they compare only between sites with like neighbours, and to about 0.03 electron. A positive imbalance makes Vzz more positive, but uneven p orbitals, which aren't counted, often outweigh it.", "At Y, Si1 and Si2, a coarser mesh of k-points may change the gradient by up to a quarter, or by 0.04 × 10²¹ V/m² where it is small."]}, "run_times": {"this_property": ["r²SCAN single point with electric field gradients, 2 runs (22 atoms): 11 s (9×9×9 k-mesh) and 12 s (320 k-points) on 16 vCPUs.", "r²SCAN single point (22 atoms, 320 k-points): 21 s on 16 vCPUs (Intel Xeon).", "Together these used 12 vCPU-minutes."]}}